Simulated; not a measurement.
{"formula": "Y2RuPd", "space_group": "Fm-3m", "property": "optical response and colour of a metal", "method": {"name": "r²SCAN", "program": "dft", "known_error": "In our tests on 21 metals, its reflectance near 633 nm missed the measured one by 4 percentage points in the median, but by 19 to 28 in copper, TiN and AuAl₂, and in an earlier test by 38 in VN."}, "notes": ["The spectrum is that of independent particles, without local fields or spin–orbit coupling. The free electrons' damping isn't calculated, but taken as 0.1 eV. The transitions between bands are smeared by 0.1 eV, and their lifetimes, which would smooth peaks and dips, are left out.", "A reflectance is a flat surface's at normal incidence, and the colour is that of its mirror reflection in daylight. They and ε are means over polarisations. The film is free-standing and has that mean ε, and the sunlight is AM1.5G. The sphere is far smaller than the wavelength, and a value for a range is a mean over photon energy.", "The lowest plasmon is taken as the first energy at which ε₁ rises through zero with an ε₂ under 2, or under 5 if that zero is sharp. The strongest peak of energy loss can lie far higher. Over 8 eV ε₁ often grazes zero, so the plasmon can be many eV wide, and another zero could have counted. Its energy hasn't been tested against measurement."], "structure": {"cell": {"a": 6.88}, "sites": [["Y", "8c", 0.25, 0.25, 0.25], ["Ru", "4a", 0, 0, 0], ["Pd", "4b", 0.5, 0.5, 0.5]], "relaxed_in": "r²SCAN", "starting_structure": "a calculated one from the Open Quantum Materials Database"}, "values": {"unscreened_plasma_energy_of_free_electrons_eV": 4.19, "lowest_plasmon_eV": 10.99, "interband_onset_eV": null, "reflectance_percent": {"450 nm": 40, "550 nm": 50, "633 nm": 58, "650 nm": 60}, "permittivity_at_633_nm": {"ε1": -5.9, "ε2": 12}, "interband_ε2": {"0.5 eV": 69, "0.75 eV": 47, "1 eV": 38, "1.25 eV": 31, "1.5 eV": 21, "2 eV": 12, "3 eV": 10, "5 eV": 8.4}, "plasmonic_quality_−ε1/ε2_at_633_nm": 0.47, "colour_CIELAB": {"L*": 77, "a*": 2, "b*": 11, "C*": 11}, "sunlight_absorbed_by_an_opaque_piece_percent": 39, "daylight_through_a_10_nm_film_percent": 36, "absorption_of_a_small_sphere_in_water_um2_per_um3": {"400 to 700 nm": 23, "700 to 1350 nm": 5.1}, "mean_interband_ε2_from_800_to_2500_nm": 39}, "ground_state": {"method": "r²SCAN", "program": "dft", "energy_above_hull_meV_per_atom": 42, "magnetic_order": "none"}, "notes_on_the_results": {"notes": ["The mean ε₁ first rises through zero at 2.70 eV, but with an ε₂ of 9.2 that is too damped to count as a plasmon. The lowest zero that is sharp, or has little loss, is the plasmon at 10.99 eV.", "Up to 8 eV, the mean ε₂ of the transitions between bands has a local peak of 12 at 4.6 eV. It is already over 1 at 0.3 eV, the lowest energy that is looked at, so no onset is given. A clear window, in which it stays under 1 just above the plasmon, is looked for only where the plasmon lies under 5 eV.", "Between 0.5 and 5 eV, a small sphere of it in water absorbs with its most prominent peak at 3.96 eV, where its cross-section for each volume is 40 μm² per μm³ and ε is 0.89 + 8.2i. By 5 eV that cross-section has risen further, to 57. The sphere's plasmon needs ε₁ near −3.5 and a small ε₂.", "The remaining notes are on the crystal's structure and ground state.", "The crystal lies 42 meV per atom above another structure of this formula, one from OQMD in space group P4/mmm."]}, "run_times": {"this_property": ["r²SCAN single point with independent-particle optics (4 atoms, 9×9×9 k-mesh, 74 bands, k·p interpolation between the k-points): 18 s on 4 vCPUs (AMD EPYC)."]}}